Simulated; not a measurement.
{"material": "amorphous Hf₀.₉Er₀.₁O₁.₉₅ on 4H-SiC", "family": "amorphous insulators on GaN and silicon carbide", "design": {"channel": "4H-SiC", "host": "Hf", "guest": "Er", "share": 0.1, "nitrogen": 0}, "what": "one periodic stack of amorphous Hf₀.₉Er₀.₁O₁.₉₅ and 4H-SiC(0001), with two interfaces", "formula": "Er4Hf31C120H24O80Si120", "method": "Quenched from the melt with the learned potential PET-MAD, and partly relaxed in r²SCAN (our DFT code) with the channel's inner planes held. The barriers use this stack's line-up, HSE06 edges for the channel, and dielectric-dependent PBE0 edges for the vibrating glass. The channel is two mirrored halves, whose backs are capped with hydrogen and face each other across a gap.", "check_against_measurements": {"summary": "Barriers for holes were compared with 18 photoemission values from three groups, mostly of simple oxides on GaN. A change of insulator within one group's values was 0.63 eV off, against 1.03 eV for predicting no change, but among the metal oxides alone it was hardly better than predicting no change. Barriers for electrons failed the same check (1.6 eV off, no better than no change), and oxynitrides, the interface's own dipole and the other properties are unchecked.", "properties": {"barrier for holes": {"bar": "missed, with an error in a change of 0.63 eV, where 0.5 was allowed and predicting no change gives 1.03", "least_change_taken_as_resolved": "0.65 eV"}}, "failed": {"barrier for electrons": "an error in a change of 1.63 eV, against a bar of 0.50 and 1.60 for predicting no change"}}, "known_limit": "Against 12 measured cases on GaN and SiC, ten of this method's conduction edges were within about 0.8 eV, as often high as low. MgO's was about 3 eV too low, and that of an oxide of Al and Ti 1.5 eV too high. So a change in the barrier for electrons between insulators was no better than predicting none. Where our DFT code holds a lanthanide's 4f shell in the core, it uses pslibrary's PAW files with an added f projector. That projector was set by agreement with VASP, so a repeat in VASP isn't wholly independent.", "caveats": ["The learned potential treated Er as Y. DFT has Er with its 4f shell in the core, so the edges leave out any 4f levels.", "By our own rule, a cell is partly crystallised if its cations' strongest Bragg peak is over half a perfect crystal's. Glassy ones have 0.15 to 0.4 of it, and some lie between.", "The hybrid's gaps of these glasses can miss those of real films by about 2 eV either way. Silica's is 9.9 eV against a measured 8.9 (Afanas'ev and Stesmans, 2000), and MgO's barriers on GaN are 2.3 eV for holes and 0.1 for electrons, against a measured 1.2 and 2.8 (Supardan and colleagues, 2019)."], "against_photoemission": "This very pair wasn't compared. In the check's HfO₂ on 4H-SiC, the insulator's conduction edge over the channel's valence edge is 0.23 eV above one group's measured value, and the barrier for holes is 0.57 eV above one group's measured value. This design may miss by another amount.", "quench_ps": 13.8, "partly_crystallised": false, "strongest_bragg_peak_of_the_cations": 0.306, "barriers_ev": {"electrons": 0.946, "holes": 1.999}, "r2scan_gap_at_one_k_point_ev": 2.822, "largest_force_left_ev_angstrom": 0.071, "structure_from_learned_potential": {"lattice_angstrom": [[9.228, 5.328, 0.0], [-9.228, 5.328, 0.0], [0.0, 0.0, 44.144]], "sites_fractional": [["Si", 0.9948, 0.5056, 0.6233], ["Si", 0.1722, 0.8422, 0.6214], ["Si", 0.999, 0.0065, 0.621], ["Si", 0.1681, 0.3374, 0.6206], ["Si", 0.3348, 0.6699, 0.624], ["Si", 0.3336, 0.1708, 0.6183], ["Si", 0.5014, 0.5023, 0.6216], ["Si", 0.6665, 0.8393, 0.6211], ["Si", 0.5007, 0.0045, 0.6182], ["Si", 0.6666, 0.339, 0.6197], ["Si", 0.8379, 0.6769, 0.6215], ["Si", 0.8275, 0.1683, 0.6199], ["C", 0.167, 0.6697, 0.6091], ["C", 0.3346, 0.0048, 0.6054], ["C", 0.1664, 0.171, 0.6061], ["C", 0.3347, 0.5042, 0.6079], ["C", 0.4983, 0.8345, 0.6069], ["C", 0.4999, 0.3377, 0.6059], ["C", 0.6669, 0.671, 0.6078], ["C", 0.8318, 0.0036, 0.6062], ["C", 0.6665, 0.1717, 0.6053], ["C", 0.8335, 0.507, 0.6066], ["C", 0.0045, 0.8413, 0.6071], ["C", 0.999, 0.3377, 0.6085], ["Si", 0.1666, 0.6669, 0.5649], ["Si", 0.3331, 0.0004, 0.5631], ["Si", 0.1663, 0.1673, 0.5634], ["Si", 0.3337, 0.501, 0.5643], ["Si", 0.4993, 0.8326, 0.5639], ["Si", 0.5001, 0.3344, 0.5634], ["Si", 0.6665, 0.6671, 0.5643], ["Si", 0.8329, 0.0002, 0.5636], ["Si", 0.667, 0.1675, 0.5631], ["Si", 0.8339, 0.5017, 0.564], ["Si", 0.0009, 0.8346, 0.5641], ["Si", 0.9998, 0.3344, 0.5644], ["C", 0.1667, 0.5, 0.5496], ["C", 0.3333, 0.8333, 0.5496], ["C", 0.1667, 1.0, 0.5496], ["C", 0.3333, 0.3333, 0.5496], ["C", 0.5, 0.6667, 0.5496], ["C", 0.5, 0.1667, 0.5496], ["C", 0.6667, 0.5, 0.5496], ["C", 0.8333, 0.8333, 0.5496], ["C", 0.6667, 1.0, 0.5496], ["C", 0.8333, 0.3333, 0.5496], ["C", 0.0, 0.6667, 0.5496], ["C", 0.0, 0.1667, 0.5496], ["Si", 0.1667, 0.5, 0.5067], ["Si", 0.3333, 0.8333, 0.5067], ["Si", 0.1667, 1.0, 0.5067], ["Si", 0.3333, 0.3333, 0.5067], ["Si", 0.5, 0.6667, 0.5067], ["Si", 0.5, 0.1667, 0.5067], ["Si", 0.6667, 0.5, 0.5067], ["Si", 0.8333, 0.8333, 0.5067], ["Si", 0.6667, 1.0, 0.5067], ["Si", 0.8333, 0.3333, 0.5067], ["Si", 0.0, 0.6667, 0.5067], ["Si", 0.0, 0.1667, 0.5067], ["C", 0.1667, 0.6667, 0.4924], ["C", 0.3333, 0.0, 0.4924], ["C", 0.1667, 0.1667, 0.4924], ["C", 0.3333, 0.5, 0.4924], ["C", 0.5, 0.8333, 0.4924], ["C", 0.5, 0.3333, 0.4924], ["C", 0.6667, 0.6667, 0.4924], ["C", 0.8333, 0.0, 0.4924], ["C", 0.6667, 0.1667, 0.4924], ["C", 0.8333, 0.5, 0.4924], ["C", 0.0, 0.8333, 0.4924], ["C", 0.0, 0.3333, 0.4924], ["Si", 0.1667, 0.6667, 0.4497], ["Si", 0.3333, 0.0, 0.4497], ["Si", 0.1667, 0.1667, 0.4497], ["Si", 0.3333, 0.5, 0.4497], ["Si", 0.5, 0.8333, 0.4497], ["Si", 0.5, 0.3333, 0.4497], ["Si", 0.6667, 0.6667, 0.4497], ["Si", 0.8333, 0.0, 0.4497], ["Si", 0.6667, 0.1667, 0.4497], ["Si", 0.8333, 0.5, 0.4497], ["Si", 0.0, 0.8333, 0.4497], ["Si", 0.0, 0.3333, 0.4497], ["C", 1.0, 0.5, 0.4355], ["C", 0.1667, 0.8333, 0.4355], ["C", 0.0, 0.0, 0.4355], ["C", 0.1667, 0.3333, 0.4355], ["C", 0.3333, 0.6667, 0.4355], ["C", 0.3333, 0.1667, 0.4355], ["C", 0.5, 0.5, 0.4355], ["C", 0.6667, 0.8333, 0.4355], ["C", 0.5, 1.0, 0.4355], ["C", 0.6667, 0.3333, 0.4355], ["C", 0.8333, 0.6667, 0.4355], ["C", 0.8333, 0.1667, 0.4355], ["Si", 1.0, 0.5, 0.3926], ["Si", 0.1667, 0.8333, 0.3926], ["Si", 0.0, 0.0, 0.3926], ["Si", 0.1667, 0.3333, 0.3926], ["Si", 0.3333, 0.6667, 0.3926], ["Si", 0.3333, 0.1667, 0.3926], ["Si", 0.5, 0.5, 0.3926], ["Si", 0.6667, 0.8333, 0.3926], ["Si", 0.5, 1.0, 0.3926], ["Si", 0.6667, 0.3333, 0.3926], ["Si", 0.8333, 0.6667, 0.3926], ["Si", 0.8333, 0.1667, 0.3926], ["C", 0.1667, 0.6667, 0.3784], ["C", 0.3333, 0.0, 0.3784], ["C", 0.1667, 0.1667, 0.3784], ["C", 0.3333, 0.5, 0.3784], ["C", 0.5, 0.8333, 0.3784], ["C", 0.5, 0.3333, 0.3784], ["C", 0.6667, 0.6667, 0.3784], ["C", 0.8333, 0.0, 0.3784], ["C", 0.6667, 0.1667, 0.3784], ["C", 0.8333, 0.5, 0.3784], ["C", 0.0, 0.8333, 0.3784], ["C", 0.0, 0.3333, 0.3784], ["H", 0.1667, 0.6667, 0.3541], ["H", 0.3333, 0.0, 0.3541], ["H", 0.1667, 0.1667, 0.3541], ["H", 0.3333, 0.5, 0.3541], ["H", 0.5, 0.8333, 0.3541], ["H", 0.5, 0.3333, 0.3541], ["H", 0.6667, 0.6667, 0.3541], ["H", 0.8333, 0.0, 0.3541], ["H", 0.6667, 0.1667, 0.3541], ["H", 0.8333, 0.5, 0.3541], ["H", 0.0, 0.8333, 0.3541], ["H", 0.0, 0.3333, 0.3541], ["Si", 0.997, 0.4944, 0.0001], ["Si", 0.1705, 0.8371, 0.9988], ["Si", 0.9982, 0.9931, 0.9994], ["Si", 0.168, 0.3299, 0.9994], ["Si", 0.3307, 0.6671, 0.0003], ["Si", 0.3351, 0.1659, 0.9998], ["Si", 0.5016, 0.5062, 0.0012], ["Si", 0.6645, 0.8341, 0.9995], ["Si", 0.5027, 0.0016, 0.9999], ["Si", 0.6663, 0.3363, 0.0006], ["Si", 0.8386, 0.6663, 0.998], ["Si", 0.8395, 0.1632, 0.9995], ["C", 0.1639, 0.6666, 0.0132], ["C", 0.3366, 0.0013, 0.014], ["C", 0.1667, 0.1624, 0.0136], ["C", 0.3321, 0.5, 0.0142], ["C", 0.499, 0.8338, 0.0144], ["C", 0.4987, 0.335, 0.0142], ["C", 0.6714, 0.6698, 0.0132], ["C", 0.8335, 0.9963, 0.0143], ["C", 0.6712, 0.1686, 0.0128], ["C", 0.8328, 0.4999, 0.0144], ["C", 0.0022, 0.8312, 0.0138], ["C", 0.0023, 0.3306, 0.0141], ["Si", 0.1659, 0.667, 0.0566], ["Si", 0.3336, 1.0, 0.0569], ["Si", 0.1665, 0.1657, 0.0567], ["Si", 0.3327, 0.4998, 0.057], ["Si", 0.4997, 0.8335, 0.057], ["Si", 0.4995, 0.3335, 0.0571], ["Si", 0.6682, 0.6677, 0.0566], ["Si", 0.8334, 0.9993, 0.057], ["Si", 0.668, 0.1671, 0.0566], ["Si", 0.8333, 0.5004, 0.057], ["Si", 0.0002, 0.8328, 0.0567], ["Si", 0.0004, 0.3326, 0.0569], ["C", 0.1667, 0.5, 0.0712], ["C", 0.3333, 0.8333, 0.0712], ["C", 0.1667, 1.0, 0.0712], ["C", 0.3333, 0.3333, 0.0712], ["C", 0.5, 0.6667, 0.0712], ["C", 0.5, 0.1667, 0.0712], ["C", 0.6667, 0.5, 0.0712], ["C", 0.8333, 0.8333, 0.0712], ["C", 0.6667, 1.0, 0.0712], ["C", 0.8333, 0.3333, 0.0712], ["C", 0.0, 0.6667, 0.0712], ["C", 0.0, 0.1667, 0.0712], ["Si", 0.1667, 0.5, 0.1141], ["Si", 0.3333, 0.8333, 0.1141], ["Si", 0.1667, 1.0, 0.1141], ["Si", 0.3333, 0.3333, 0.1141], ["Si", 0.5, 0.6667, 0.1141], ["Si", 0.5, 0.1667, 0.1141], ["Si", 0.6667, 0.5, 0.1141], ["Si", 0.8333, 0.8333, 0.1141], ["Si", 0.6667, 1.0, 0.1141], ["Si", 0.8333, 0.3333, 0.1141], ["Si", 0.0, 0.6667, 0.1141], ["Si", 0.0, 0.1667, 0.1141], ["C", 0.1667, 0.6667, 0.1284], ["C", 0.3333, 0.0, 0.1284], ["C", 0.1667, 0.1667, 0.1284], ["C", 0.3333, 0.5, 0.1284], ["C", 0.5, 0.8333, 0.1284], ["C", 0.5, 0.3333, 0.1284], ["C", 0.6667, 0.6667, 0.1284], ["C", 0.8333, 0.0, 0.1284], ["C", 0.6667, 0.1667, 0.1284], ["C", 0.8333, 0.5, 0.1284], ["C", 0.0, 0.8333, 0.1284], ["C", 0.0, 0.3333, 0.1284], ["Si", 0.1667, 0.6667, 0.1711], ["Si", 0.3333, 0.0, 0.1711], ["Si", 0.1667, 0.1667, 0.1711], ["Si", 0.3333, 0.5, 0.1711], ["Si", 0.5, 0.8333, 0.1711], ["Si", 0.5, 0.3333, 0.1711], ["Si", 0.6667, 0.6667, 0.1711], ["Si", 0.8333, 0.0, 0.1711], ["Si", 0.6667, 0.1667, 0.1711], ["Si", 0.8333, 0.5, 0.1711], ["Si", 0.0, 0.8333, 0.1711], ["Si", 0.0, 0.3333, 0.1711], ["C", 1.0, 0.5, 0.1852], ["C", 0.1667, 0.8333, 0.1852], ["C", 0.0, 0.0, 0.1852], ["C", 0.1667, 0.3333, 0.1852], ["C", 0.3333, 0.6667, 0.1852], ["C", 0.3333, 0.1667, 0.1852], ["C", 0.5, 0.5, 0.1852], ["C", 0.6667, 0.8333, 0.1852], ["C", 0.5, 1.0, 0.1852], ["C", 0.6667, 0.3333, 0.1852], ["C", 0.8333, 0.6667, 0.1852], ["C", 0.8333, 0.1667, 0.1852], ["Si", 1.0, 0.5, 0.2281], ["Si", 0.1667, 0.8333, 0.2281], ["Si", 0.0, 0.0, 0.2281], ["Si", 0.1667, 0.3333, 0.2281], ["Si", 0.3333, 0.6667, 0.2281], ["Si", 0.3333, 0.1667, 0.2281], ["Si", 0.5, 0.5, 0.2281], ["Si", 0.6667, 0.8333, 0.2281], ["Si", 0.5, 1.0, 0.2281], ["Si", 0.6667, 0.3333, 0.2281], ["Si", 0.8333, 0.6667, 0.2281], ["Si", 0.8333, 0.1667, 0.2281], ["C", 0.1667, 0.6667, 0.2424], ["C", 0.3333, 0.0, 0.2424], ["C", 0.1667, 0.1667, 0.2424], ["C", 0.3333, 0.5, 0.2424], ["C", 0.5, 0.8333, 0.2424], ["C", 0.5, 0.3333, 0.2424], ["C", 0.6667, 0.6667, 0.2424], ["C", 0.8333, 0.0, 0.2424], ["C", 0.6667, 0.1667, 0.2424], ["C", 0.8333, 0.5, 0.2424], ["C", 0.0, 0.8333, 0.2424], ["C", 0.0, 0.3333, 0.2424], ["H", 0.1667, 0.6667, 0.2667], ["H", 0.3333, 0.0, 0.2667], ["H", 0.1667, 0.1667, 0.2667], ["H", 0.3333, 0.5, 0.2667], ["H", 0.5, 0.8333, 0.2667], ["H", 0.5, 0.3333, 0.2667], ["H", 0.6667, 0.6667, 0.2667], ["H", 0.8333, 0.0, 0.2667], ["H", 0.6667, 0.1667, 0.2667], ["H", 0.8333, 0.5, 0.2667], ["H", 0.0, 0.8333, 0.2667], ["H", 0.0, 0.3333, 0.2667], ["Hf", 0.3613, 0.0333, 0.6866], ["O", 0.8173, 0.0592, 0.7146], ["O", 0.5692, 0.3932, 0.7655], ["O", 0.7807, 0.3661, 0.7426], ["Hf", 0.4373, 0.6379, 0.9317], ["O", 0.2065, 0.7415, 0.7911], ["O", 0.4207, 0.2276, 0.7131], ["Hf", 0.1379, 0.6737, 0.878], ["Hf", 0.0682, 0.0167, 0.7405], ["O", 0.6573, 0.093, 0.7608], ["O", 0.185, 0.863, 0.9615], ["O", 0.1426, 0.976, 0.7787], ["O", 0.8117, 0.1619, 0.6578], ["O", 0.0061, 0.7066, 0.7474], ["O", 0.4429, 0.1045, 0.7824], ["O", 0.5884, 0.8027, 0.9076], ["Hf", 0.6281, 0.9814, 0.6896], ["O", 0.2652, 0.276, 0.777], ["O", 0.1504, 0.6297, 0.7143], ["O", 0.5089, 0.0104, 0.9621], ["O", 0.8475, 0.1381, 0.9624], ["O", 0.7928, 0.5509, 0.7067], ["O", 0.3346, 0.1727, 0.6561], ["O", 0.6374, 0.6298, 0.7418], ["O", 0.8919, 0.8558, 0.7225], ["O", 0.1433, 0.1959, 0.7121], ["Hf", 0.9629, 0.9619, 0.8662], ["O", 0.9735, 0.4686, 0.9641], ["Hf", 0.3652, 0.6951, 0.808], ["O", 0.4654, 0.1531, 0.837], ["O", 0.845, 0.0439, 0.9023], ["O", 0.3825, 0.493, 0.7142], ["O", 0.2371, 0.248, 0.834], ["Hf", 0.9835, 0.1768, 0.6841], ["Hf", 0.1084, 0.5884, 0.7593], ["O", 0.7442, 0.3032, 0.8617], ["Hf", 0.786, 0.5688, 0.755], ["O", 0.0972, 0.0414, 0.909], ["Hf", 0.3534, 0.0088, 0.9296], ["O", 0.5018, 0.9836, 0.9064], ["O", 0.3436, 0.667, 0.6613], ["Er", 0.2769, 0.4345, 0.868], ["O", 0.5796, 0.8012, 0.715], ["Er", 0.7032, 0.848, 0.7624], ["O", 0.6609, 0.4408, 0.9083], ["O", 0.886, 0.7932, 0.8936], ["O", 0.2144, 0.4784, 0.8182], ["Er", 0.6832, 0.6831, 0.6914], ["O", 0.6457, 0.8385, 0.9624], ["O", 0.0782, 0.2952, 0.8978], ["Hf", 0.8774, 0.4527, 0.8304], ["Er", 0.026, 0.74, 0.6955], ["Hf", 0.5658, 0.3204, 0.8676], ["O", 0.0137, 0.6726, 0.8418], ["Hf", 0.0332, 0.1605, 0.9326], ["O", 0.6206, 0.1664, 0.7034], ["Hf", 0.5578, 0.2139, 0.7464], ["O", 0.6556, 0.3501, 0.9633], ["O", 0.9533, 0.3276, 0.708], ["O", 0.9928, 0.9785, 0.9621], ["O", 0.9432, 0.0896, 0.7695], ["O", 0.3182, 0.7935, 0.8465], ["Hf", 0.2885, 0.12, 0.8113], ["O", 0.1078, 0.9539, 0.8348], ["Hf", 0.0034, 0.8177, 0.9285], ["Hf", 0.6391, 0.6338, 0.8321], ["O", 0.8574, 0.6664, 0.9607], ["Hf", 0.8666, 0.2218, 0.7497], ["O", 0.9821, 0.6124, 0.9106], ["O", 0.85, 0.7015, 0.658], ["O", 0.4233, 0.1925, 0.9039], ["O", 0.7864, 0.8317, 0.8427], ["O", 0.3274, 0.6215, 0.7583], ["Hf", 0.0952, 0.2693, 0.8048], ["O", 0.552, 0.8817, 0.7971], ["O", 0.8225, 0.7313, 0.7883], ["O", 0.5026, 0.5206, 0.9638], ["O", 0.4134, 0.8947, 0.707], ["O", 0.4924, 0.4545, 0.8577], ["O", 0.386, 0.4458, 0.913], ["O", 0.4985, 0.4914, 0.6595], ["O", 0.8094, 0.2583, 0.8052], ["Hf", 0.3521, 0.6773, 0.7071], ["O", 0.186, 0.9606, 0.7127], ["Hf", 0.032, 0.7798, 0.8019], ["O", 0.3291, 0.6688, 0.9635], ["Hf", 0.6754, 0.0037, 0.9325], ["O", 0.0218, 0.4482, 0.8619], ["O", 0.5006, 0.0071, 0.6552], ["Hf", 0.879, 0.2247, 0.8754], ["O", 0.1983, 0.8608, 0.9028], ["O", 0.1944, 0.8651, 0.6585], ["O", 0.9932, 0.0275, 0.6575], ["O", 0.666, 0.3395, 0.6562], ["O", 0.7115, 0.4889, 0.8332], ["Hf", 0.8301, 0.4367, 0.9321], ["Hf", 0.6047, 0.0876, 0.8099], ["O", 0.9653, 0.1516, 0.8421], ["Hf", 0.4868, 0.3571, 0.9353], ["O", 0.6656, 0.8497, 0.6585], ["Hf", 0.3361, 0.3255, 0.6868], ["O", 0.9712, 0.5053, 0.6603], ["O", 0.653, 0.0294, 0.851], ["O", 0.5187, 0.6165, 0.7942], ["O", 0.9243, 0.5462, 0.7888], ["O", 0.0508, 0.3786, 0.7691], ["O", 0.7837, 0.2426, 0.9163], ["O", 0.1728, 0.3292, 0.6588], ["Hf", 0.8014, 0.3756, 0.6904], ["O", 0.165, 0.3118, 0.9627], ["Hf", 0.428, 0.4751, 0.7602], ["Hf", 0.501, 0.8525, 0.8711], ["O", 0.4779, 0.6792, 0.8467], ["O", 0.301, 0.64, 0.8966], ["O", 0.3522, 0.1699, 0.9617]]}, "structure_after_r2scan": {"lattice_angstrom": [[9.228, 5.328, 0.0], [-9.228, 5.328, 0.0], [0.0, 0.0, 44.144]], "sites_fractional": [["Si", 0.9932, 0.5021, 0.6234], ["Si", 0.1692, 0.8374, 0.6213], ["Si", 0.9975, 0.0032, 0.621], ["Si", 0.1668, 0.3339, 0.6209], ["Si", 0.3335, 0.6667, 0.6239], ["Si", 0.3321, 0.1668, 0.6184], ["Si", 0.4998, 0.4987, 0.622], ["Si", 0.6653, 0.836, 0.6213], ["Si", 0.4991, 0.0009, 0.6186], ["Si", 0.6649, 0.3354, 0.6199], ["Si", 0.8361, 0.6734, 0.6218], ["Si", 0.8264, 0.1656, 0.62], ["C", 0.1655, 0.6664, 0.6091], ["C", 0.3328, 0.001, 0.6056], ["C", 0.1654, 0.1681, 0.6062], ["C", 0.3334, 0.5011, 0.6081], ["C", 0.4976, 0.8319, 0.6069], ["C", 0.4985, 0.3346, 0.6061], ["C", 0.6655, 0.6679, 0.6081], ["C", 0.8305, 0.0009, 0.6063], ["C", 0.6648, 0.1685, 0.6055], ["C", 0.8321, 0.504, 0.6068], ["C", 0.0023, 0.8379, 0.6071], ["C", 0.9982, 0.335, 0.6086], ["Si", 0.1663, 0.6661, 0.5649], ["Si", 0.3329, 0.9998, 0.5632], ["Si", 0.1662, 0.1667, 0.5636], ["Si", 0.3335, 0.5004, 0.5645], ["Si", 0.4992, 0.8322, 0.564], ["Si", 0.4999, 0.334, 0.5635], ["Si", 0.6662, 0.6665, 0.5644], ["Si", 0.8325, 0.9998, 0.5637], ["Si", 0.6665, 0.1669, 0.5632], ["Si", 0.8335, 0.5011, 0.5641], ["Si", 0.0005, 0.8341, 0.5642], ["Si", 0.9997, 0.3339, 0.5645], ["C", 0.1667, 0.5, 0.5496], ["C", 0.3333, 0.8333, 0.5496], ["C", 0.1667, 1.0, 0.5496], ["C", 0.3333, 0.3333, 0.5496], ["C", 0.5, 0.6667, 0.5496], ["C", 0.5, 0.1667, 0.5496], ["C", 0.6667, 0.5, 0.5496], ["C", 0.8333, 0.8333, 0.5496], ["C", 0.6667, 1.0, 0.5496], ["C", 0.8333, 0.3333, 0.5496], ["C", 0.0, 0.6667, 0.5496], ["C", 0.0, 0.1667, 0.5496], ["Si", 0.1667, 0.5, 0.5067], ["Si", 0.3333, 0.8333, 0.5067], ["Si", 0.1667, 1.0, 0.5067], ["Si", 0.3333, 0.3333, 0.5067], ["Si", 0.5, 0.6667, 0.5067], ["Si", 0.5, 0.1667, 0.5067], ["Si", 0.6667, 0.5, 0.5067], ["Si", 0.8333, 0.8333, 0.5067], ["Si", 0.6667, 1.0, 0.5067], ["Si", 0.8333, 0.3333, 0.5067], ["Si", 0.0, 0.6667, 0.5067], ["Si", 0.0, 0.1667, 0.5067], ["C", 0.1667, 0.6667, 0.4924], ["C", 0.3333, 0.0, 0.4924], ["C", 0.1667, 0.1667, 0.4924], ["C", 0.3333, 0.5, 0.4924], ["C", 0.5, 0.8333, 0.4924], ["C", 0.5, 0.3333, 0.4924], ["C", 0.6667, 0.6667, 0.4924], ["C", 0.8333, 0.0, 0.4924], ["C", 0.6667, 0.1667, 0.4924], ["C", 0.8333, 0.5, 0.4924], ["C", 0.0, 0.8333, 0.4924], ["C", 0.0, 0.3333, 0.4924], ["Si", 0.1667, 0.6667, 0.4497], ["Si", 0.3333, 0.0, 0.4497], ["Si", 0.1667, 0.1667, 0.4497], ["Si", 0.3333, 0.5, 0.4497], ["Si", 0.5, 0.8333, 0.4497], ["Si", 0.5, 0.3333, 0.4497], ["Si", 0.6667, 0.6667, 0.4497], ["Si", 0.8333, 0.0, 0.4497], ["Si", 0.6667, 0.1667, 0.4497], ["Si", 0.8333, 0.5, 0.4497], ["Si", 0.0, 0.8333, 0.4497], ["Si", 0.0, 0.3333, 0.4497], ["C", 1.0, 0.5, 0.4355], ["C", 0.1667, 0.8333, 0.4355], ["C", 0.0, 0.0, 0.4355], ["C", 0.1667, 0.3333, 0.4355], ["C", 0.3333, 0.6667, 0.4355], ["C", 0.3333, 0.1667, 0.4355], ["C", 0.5, 0.5, 0.4355], ["C", 0.6667, 0.8333, 0.4355], ["C", 0.5, 1.0, 0.4355], ["C", 0.6667, 0.3333, 0.4355], ["C", 0.8333, 0.6667, 0.4355], ["C", 0.8333, 0.1667, 0.4355], ["Si", 1.0, 0.5, 0.3926], ["Si", 0.1667, 0.8333, 0.3926], ["Si", 0.0, 0.0, 0.3926], ["Si", 0.1667, 0.3333, 0.3926], ["Si", 0.3333, 0.6667, 0.3926], ["Si", 0.3333, 0.1667, 0.3926], ["Si", 0.5, 0.5, 0.3926], ["Si", 0.6667, 0.8333, 0.3926], ["Si", 0.5, 1.0, 0.3926], ["Si", 0.6667, 0.3333, 0.3926], ["Si", 0.8333, 0.6667, 0.3926], ["Si", 0.8333, 0.1667, 0.3926], ["C", 0.1667, 0.6667, 0.3784], ["C", 0.3333, 0.0, 0.3784], ["C", 0.1667, 0.1667, 0.3784], ["C", 0.3333, 0.5, 0.3784], ["C", 0.5, 0.8333, 0.3784], ["C", 0.5, 0.3333, 0.3784], ["C", 0.6667, 0.6667, 0.3784], ["C", 0.8333, 0.0, 0.3784], ["C", 0.6667, 0.1667, 0.3784], ["C", 0.8333, 0.5, 0.3784], ["C", 0.0, 0.8333, 0.3784], ["C", 0.0, 0.3333, 0.3784], ["H", 0.1667, 0.6667, 0.3541], ["H", 0.3333, 0.0, 0.3541], ["H", 0.1667, 0.1667, 0.3541], ["H", 0.3333, 0.5, 0.3541], ["H", 0.5, 0.8333, 0.3541], ["H", 0.5, 0.3333, 0.3541], ["H", 0.6667, 0.6667, 0.3541], ["H", 0.8333, 0.0, 0.3541], ["H", 0.6667, 0.1667, 0.3541], ["H", 0.8333, 0.5, 0.3541], ["H", 0.0, 0.8333, 0.3541], ["H", 0.0, 0.3333, 0.3541], ["Si", 0.9971, 0.4929, 0.0001], ["Si", 0.1703, 0.8358, 0.9989], ["Si", 0.9979, 0.9918, 0.9997], ["Si", 0.1675, 0.3282, 0.9992], ["Si", 0.3308, 0.665, 0.0002], ["Si", 0.3354, 0.1646, 0.9996], ["Si", 0.5013, 0.5037, 0.001], ["Si", 0.6645, 0.8325, 0.9998], ["Si", 0.5025, 1.0, 0.9998], ["Si", 0.6668, 0.335, 0.0006], ["Si", 0.8387, 0.6649, 0.9982], ["Si", 0.8389, 0.1615, 0.9994], ["C", 0.1643, 0.6652, 0.0131], ["C", 0.3367, 0.0001, 0.0139], ["C", 0.1669, 0.1614, 0.0134], ["C", 0.3322, 0.4983, 0.014], ["C", 0.4986, 0.8323, 0.0144], ["C", 0.4992, 0.3337, 0.014], ["C", 0.6709, 0.6679, 0.0131], ["C", 0.8334, 0.9953, 0.0145], ["C", 0.6709, 0.1673, 0.0128], ["C", 0.8333, 0.4986, 0.0145], ["C", 0.0022, 0.8302, 0.0139], ["C", 0.0022, 0.3293, 0.0141], ["Si", 0.1659, 0.6666, 0.0565], ["Si", 0.3336, 0.9998, 0.0568], ["Si", 0.1666, 0.1654, 0.0566], ["Si", 0.3326, 0.4994, 0.0569], ["Si", 0.4996, 0.8332, 0.057], ["Si", 0.4995, 0.3333, 0.057], ["Si", 0.6681, 0.6673, 0.0565], ["Si", 0.8333, 0.999, 0.057], ["Si", 0.6679, 0.1669, 0.0565], ["Si", 0.8333, 0.5001, 0.0569], ["Si", 0.0002, 0.8325, 0.0567], ["Si", 0.0003, 0.3322, 0.0568], ["C", 0.1667, 0.5, 0.0712], ["C", 0.3333, 0.8333, 0.0712], ["C", 0.1667, 1.0, 0.0712], ["C", 0.3333, 0.3333, 0.0712], ["C", 0.5, 0.6667, 0.0712], ["C", 0.5, 0.1667, 0.0712], ["C", 0.6667, 0.5, 0.0712], ["C", 0.8333, 0.8333, 0.0712], ["C", 0.6667, 1.0, 0.0712], ["C", 0.8333, 0.3333, 0.0712], ["C", 0.0, 0.6667, 0.0712], ["C", 0.0, 0.1667, 0.0712], ["Si", 0.1667, 0.5, 0.1141], ["Si", 0.3333, 0.8333, 0.1141], ["Si", 0.1667, 1.0, 0.1141], ["Si", 0.3333, 0.3333, 0.1141], ["Si", 0.5, 0.6667, 0.1141], ["Si", 0.5, 0.1667, 0.1141], ["Si", 0.6667, 0.5, 0.1141], ["Si", 0.8333, 0.8333, 0.1141], ["Si", 0.6667, 1.0, 0.1141], ["Si", 0.8333, 0.3333, 0.1141], ["Si", 0.0, 0.6667, 0.1141], ["Si", 0.0, 0.1667, 0.1141], ["C", 0.1667, 0.6667, 0.1284], ["C", 0.3333, 0.0, 0.1284], ["C", 0.1667, 0.1667, 0.1284], ["C", 0.3333, 0.5, 0.1284], ["C", 0.5, 0.8333, 0.1284], ["C", 0.5, 0.3333, 0.1284], ["C", 0.6667, 0.6667, 0.1284], ["C", 0.8333, 0.0, 0.1284], ["C", 0.6667, 0.1667, 0.1284], ["C", 0.8333, 0.5, 0.1284], ["C", 0.0, 0.8333, 0.1284], ["C", 0.0, 0.3333, 0.1284], ["Si", 0.1667, 0.6667, 0.1711], ["Si", 0.3333, 0.0, 0.1711], ["Si", 0.1667, 0.1667, 0.1711], ["Si", 0.3333, 0.5, 0.1711], ["Si", 0.5, 0.8333, 0.1711], ["Si", 0.5, 0.3333, 0.1711], ["Si", 0.6667, 0.6667, 0.1711], ["Si", 0.8333, 0.0, 0.1711], ["Si", 0.6667, 0.1667, 0.1711], ["Si", 0.8333, 0.5, 0.1711], ["Si", 0.0, 0.8333, 0.1711], ["Si", 0.0, 0.3333, 0.1711], ["C", 1.0, 0.5, 0.1852], ["C", 0.1667, 0.8333, 0.1852], ["C", 0.0, 0.0, 0.1852], ["C", 0.1667, 0.3333, 0.1852], ["C", 0.3333, 0.6667, 0.1852], ["C", 0.3333, 0.1667, 0.1852], ["C", 0.5, 0.5, 0.1852], ["C", 0.6667, 0.8333, 0.1852], ["C", 0.5, 1.0, 0.1852], ["C", 0.6667, 0.3333, 0.1852], ["C", 0.8333, 0.6667, 0.1852], ["C", 0.8333, 0.1667, 0.1852], ["Si", 1.0, 0.5, 0.2281], ["Si", 0.1667, 0.8333, 0.2281], ["Si", 0.0, 0.0, 0.2281], ["Si", 0.1667, 0.3333, 0.2281], ["Si", 0.3333, 0.6667, 0.2281], ["Si", 0.3333, 0.1667, 0.2281], ["Si", 0.5, 0.5, 0.2281], ["Si", 0.6667, 0.8333, 0.2281], ["Si", 0.5, 1.0, 0.2281], ["Si", 0.6667, 0.3333, 0.2281], ["Si", 0.8333, 0.6667, 0.2281], ["Si", 0.8333, 0.1667, 0.2281], ["C", 0.1667, 0.6667, 0.2424], ["C", 0.3333, 0.0, 0.2424], ["C", 0.1667, 0.1667, 0.2424], ["C", 0.3333, 0.5, 0.2424], ["C", 0.5, 0.8333, 0.2424], ["C", 0.5, 0.3333, 0.2424], ["C", 0.6667, 0.6667, 0.2424], ["C", 0.8333, 0.0, 0.2424], ["C", 0.6667, 0.1667, 0.2424], ["C", 0.8333, 0.5, 0.2424], ["C", 0.0, 0.8333, 0.2424], ["C", 0.0, 0.3333, 0.2424], ["H", 0.1667, 0.6667, 0.2667], ["H", 0.3333, 0.0, 0.2667], ["H", 0.1667, 0.1667, 0.2667], ["H", 0.3333, 0.5, 0.2667], ["H", 0.5, 0.8333, 0.2667], ["H", 0.5, 0.3333, 0.2667], ["H", 0.6667, 0.6667, 0.2667], ["H", 0.8333, 0.0, 0.2667], ["H", 0.6667, 0.1667, 0.2667], ["H", 0.8333, 0.5, 0.2667], ["H", 0.0, 0.8333, 0.2667], ["H", 0.0, 0.3333, 0.2667], ["Hf", 0.3504, 0.0186, 0.6864], ["O", 0.8137, 0.0485, 0.7141], ["O", 0.5629, 0.3802, 0.7653], ["O", 0.7735, 0.3538, 0.7424], ["Hf", 0.433, 0.6275, 0.9315], ["O", 0.1975, 0.7252, 0.7907], ["O", 0.4116, 0.2118, 0.7132], ["Hf", 0.134, 0.6631, 0.8777], ["Hf", 0.0596, 0.0023, 0.7404], ["O", 0.6481, 0.0769, 0.7597], ["O", 0.1842, 0.8604, 0.9615], ["O", 0.1344, 0.9628, 0.7786], ["O", 0.8115, 0.1604, 0.6579], ["O", 0.9993, 0.6943, 0.747], ["O", 0.4362, 0.0918, 0.7824], ["O", 0.586, 0.7928, 0.9079], ["Hf", 0.623, 0.9717, 0.6898], ["O", 0.2613, 0.2643, 0.778], ["O", 0.1457, 0.6217, 0.7137], ["O", 0.5088, 0.0074, 0.962], ["O", 0.8462, 0.1359, 0.9623], ["O", 0.7892, 0.5409, 0.7063], ["O", 0.3315, 0.1645, 0.6561], ["O", 0.6295, 0.6149, 0.7407], ["O", 0.879, 0.8403, 0.7237], ["O", 0.138, 0.1832, 0.712], ["Hf", 0.9592, 0.951, 0.8663], ["O", 0.9744, 0.467, 0.9641], ["Hf", 0.3599, 0.6826, 0.8076], ["O", 0.4591, 0.1396, 0.8372], ["O", 0.8457, 0.0375, 0.9028], ["O", 0.3751, 0.4811, 0.7141], ["O", 0.2277, 0.2303, 0.8351], ["Hf", 0.9801, 0.1694, 0.6842], ["Hf", 0.1011, 0.5746, 0.7586], ["O", 0.7399, 0.2835, 0.8597], ["Hf", 0.7789, 0.5547, 0.7542], ["O", 0.0988, 0.0325, 0.9094], ["Hf", 0.3528, 0.0024, 0.9292], ["O", 0.5011, 0.9747, 0.9062], ["O", 0.3421, 0.6626, 0.6613], ["Er", 0.281, 0.4259, 0.8674], ["O", 0.5742, 0.79, 0.7153], ["Er", 0.6983, 0.8318, 0.7611], ["O", 0.6624, 0.4317, 0.9072], ["O", 0.8852, 0.7858, 0.894], ["O", 0.2119, 0.4649, 0.8189], ["Er", 0.6812, 0.6757, 0.6912], ["O", 0.647, 0.8363, 0.9628], ["O", 0.0835, 0.286, 0.8969], ["Hf", 0.8745, 0.4394, 0.8298], ["Er", 0.0196, 0.7247, 0.695], ["Hf", 0.5668, 0.3102, 0.867], ["O", 0.0096, 0.659, 0.8412], ["Hf", 0.0343, 0.1544, 0.9327], ["O", 0.6194, 0.1575, 0.7033], ["Hf", 0.5512, 0.2, 0.7462], ["O", 0.6578, 0.349, 0.9632], ["O", 0.9501, 0.3189, 0.7089], ["O", 0.9917, 0.9761, 0.9623], ["O", 0.9357, 0.0746, 0.7691], ["O", 0.313, 0.7786, 0.8459], ["Hf", 0.2823, 0.1061, 0.812], ["O", 0.1018, 0.9379, 0.8347], ["Hf", 0.0041, 0.8122, 0.9289], ["Hf", 0.6368, 0.622, 0.831], ["O", 0.8579, 0.664, 0.961], ["Hf", 0.8588, 0.2081, 0.7503], ["O", 0.9811, 0.6072, 0.9105], ["O", 0.8478, 0.6962, 0.6585], ["O", 0.4258, 0.1866, 0.9038], ["O", 0.7843, 0.8175, 0.843], ["O", 0.318, 0.6064, 0.7579], ["Hf", 0.0914, 0.2574, 0.8049], ["O", 0.5454, 0.8658, 0.7955], ["O", 0.8112, 0.714, 0.7884], ["O", 0.5005, 0.5137, 0.9635], ["O", 0.4083, 0.8854, 0.7072], ["O", 0.4871, 0.4374, 0.8554], ["O", 0.3908, 0.4406, 0.9116], ["O", 0.4965, 0.4869, 0.66], ["O", 0.7998, 0.2431, 0.803], ["Hf", 0.3467, 0.6667, 0.7071], ["O", 0.1739, 0.9431, 0.7124], ["Hf", 0.0244, 0.7655, 0.8014], ["O", 0.3293, 0.6641, 0.9634], ["Hf", 0.6734, 0.9957, 0.9327], ["O", 0.0174, 0.4386, 0.8627], ["O", 0.4959, 0.9992, 0.6555], ["Hf", 0.8824, 0.2183, 0.8758], ["O", 0.2001, 0.8513, 0.9026], ["O", 0.1863, 0.8539, 0.6585], ["O", 0.991, 0.0218, 0.6575], ["O", 0.6632, 0.3342, 0.6564], ["O", 0.7128, 0.4794, 0.8341], ["Hf", 0.8315, 0.4316, 0.9321], ["Hf", 0.5975, 0.0713, 0.8094], ["O", 0.9579, 0.1403, 0.8417], ["Hf", 0.4898, 0.3521, 0.9348], ["O", 0.6642, 0.8431, 0.6589], ["Hf", 0.3315, 0.3154, 0.6867], ["O", 0.9693, 0.5001, 0.6605], ["O", 0.6418, 0.0078, 0.8496], ["O", 0.5126, 0.6027, 0.7934], ["O", 0.917, 0.5326, 0.7881], ["O", 0.0442, 0.3662, 0.7698], ["O", 0.7869, 0.2395, 0.9159], ["O", 0.1703, 0.3229, 0.6591], ["Hf", 0.7979, 0.3641, 0.6901], ["O", 0.1642, 0.3094, 0.9624], ["Hf", 0.4223, 0.4618, 0.7597], ["Hf", 0.4943, 0.8371, 0.8713], ["O", 0.4749, 0.6658, 0.8464], ["O", 0.2981, 0.6285, 0.896], ["O", 0.3535, 0.1673, 0.9616]]}, "definitions": "The barrier for holes is the channel's valence edge less the insulator's, and that for electrons is the insulator's conduction edge less the channel's. By our own rule, the glass's valence edge passes over one filled level for every 20 anions, which in oxides usually puts it 0.2 to 0.7 eV under the highest, and with nitrogen can put it further. Its conduction edge passes over up to as many empty levels that are spread over fewer than ten atoms.", "run_times": ["r²SCAN and HSE06 on the channel's crystal in our DFT code (8 atoms): 8 s on 16 vCPUs (Intel Xeon).", "melt, quench and vibrations of the glass with PET-MAD, 6 runs (103 atoms): 1,896 to 2,025 s each on 4 vCPUs (AMD EPYC).", "r²SCAN relaxation of the glass in our DFT code, 6 runs (103 atoms): 362 to 1,810 s each on 16 vCPUs (Intel Xeon).", "levels of the glass in our DFT code, once with HSE06 and twice with dielectric-dependent PBE0, 6 runs (103 atoms): 726 to 2,652 s each on 16 vCPUs (Intel Xeon).", "melt and quench of the insulator on the channel with PET-MAD, 10 runs (283 atoms): 1,172 to 6,024 s each on 16 vCPUs (AMD EPYC).", "r²SCAN relaxation of the stack in our DFT code, 10 runs (379 atoms): 247 to 1,017 s each on 16 vCPUs (Intel Xeon)."]}